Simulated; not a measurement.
{"formula": "YAg2InS4", "space_group": "Imma", "property": "refractive index and optical absorption", "method": {"name": "r²SCAN by independent particles, moved to HSE06's gap, without excitons, local fields, phonons or spin–orbit coupling", "program": "dft", "known_error": "In our tests on 54 crystals with direct gaps over 1.2 eV, it missed the refractive index measured below the gap by 3% on average, while Abbe numbers were about a quarter too high, and absorption near the edge was often only half the measured."}, "notes": ["The onsets share the error of HSE06's gap. In our tests on 80 compounds of Cu or Ag, HSE06 missed the measured gap by 0.35 eV on average, and was usually too narrow.", "The remaining notes are on the crystal's structure and ground state.", "r²SCAN puts Cu's and Ag's filled d levels too high, so such a compound's gap is typically 0.6 to 1.1 eV too narrow, and can close."], "caution": "Some of these results are doubtful; see the notes after them.", "values": {"refractive_index_at_long_wavelengths": 2.83, "electronic_permittivity": 7.98, "refractive_index_at_589_nm": 3.07, "refractive_index_at_589_nm_by_polarisation": {"along a": 3.01, "along b": 3.14, "along c": 3.05}, "birefringence_at_long_wavelengths": 0.101, "birefringence_at_589_nm": 0.135, "abbe_number": null, "onset_of_direct_absorption_at_1_per_μm_eV": 1.47, "onset_above_band_gap_eV": 0.41, "onset_of_direct_absorption_at_10_per_μm_eV": 2.93, "direct_absorption_at_589_nm_per_μm": 5.8, "efficiency_of_an_ideal_solar_cell_0.5_μm_thick_by_direct_absorption_percent": 23.9}, "structure": {"cell": {"a": 7.635, "b": 8.016, "c": 10.884}, "sites": [["Ag", "4a", 0, 0, 0], ["Ag", "4c", 0.25, 0.25, 0.25], ["Y", "4b", 0, 0, 0.5], ["In", "4d", 0.25, 0.25, 0.75], ["S", "8h", 0, 0.0234, 0.7519], ["S", "8i", 0.2444, 0.25, 0.4969]], "relaxed_in": "r²SCAN", "starting_structure": "a calculated one from the Alexandria database"}, "ground_state": {"method": "r²SCAN", "program": "dft", "energy_above_hull_meV_per_atom": 61, "magnetic_order": "none"}, "notes_on_the_results": {"notes": ["Every transition is moved up by 0.46 eV, which makes the least direct gap 1.13 eV, as in HSE06. The band gap in HSE06 is 1.05 eV, and without phonons nothing is absorbed between the two.", "The transition across r²SCAN's least direct gap, at Γ, is forbidden or nearly so: its Kane energy 2|p|²/m is under 0.01 eV. The first transition at that point whose mean Kane energy is 1 eV or more lies 1.06 eV higher.", "Direct absorption that is under 1 per μm, but can still matter in a thick piece, begins at the least direct gap of 1.13 eV.", "Some polarisation reaches 1 per μm at 1.25 eV, and at 1.55 eV all of them do, a spread of 0.30 eV. By axis, it is first reached at 1.55 eV along a, 1.25 eV along b and 1.53 eV along c.", "Up to 8 eV, the mean ε₂, smoothed by 0.1 eV, has peaks of 8.4 at 3.8 eV and 11 at 5.4 eV.", "Light of 589 nm lies above the direct gap, so the index there is the real part of a complex one, which we haven't tested and which can change fast with the wavelength. The mean index rises by 0.0153 from 656 to 486 nm, for an Abbe number of 135.2, which doesn't count, since the crystal absorbs at or near those wavelengths.", "Sunlight (AM1.5G) offers 45.5 mA/cm² above the band gap of 1.05 eV, of which a film 500 nm thick on a mirror, with no reflection at its front, absorbs 34.5 by direct transitions. With only the radiative loss of a perfect absorber with that gap, a film's efficiency would be 23.9%."]}, "run_times": {"this_property": ["HSE06 single point with band energies (16 atoms, 48 k-points, bands at 4 k-points): 41 s on 16 vCPUs (AMD EPYC).", "r²SCAN single point with independent-particle optics (16 atoms, 5×5×5 k-mesh, 160 bands, k·p interpolation between the k-points): 2.3 min on 4 vCPUs (AMD EPYC).", "r²SCAN single point with independent-particle optics (16 atoms, 5×5×5 k-mesh, 1 k-point for the optics, 33 empty bands): 33 s on 4 vCPUs (AMD EPYC).", "Together these used 22 vCPU-minutes."]}}